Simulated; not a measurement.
{"material": "Au(111) on LaAlO₃(11−20) (rhombohedral perovskite structure)", "family": "metal films on oxides and halides", "design": {"metal": "Au(111)", "substrate": "LaAlO3(11-20)"}, "interface": "Au(111) on LaAlO₃(11−20) (rhombohedral perovskite structure)", "metal_structure": "fcc", "model": "A clean film on a clean face, at 0 K. It is strained to a common cell with at least six of its atoms to a layer, and never to a smaller one or a multiple of that, even where the two lattices match, so it usually meets the face at many different sites. The work of adhesion is the work to part them, or twice the metal's surface energy if that is less. The contact angle follows from it by the Young–Dupré equation.", "method": "r²SCAN+rVV10 with PAW at 450 eV, in the DFT code. The learned potential PET-MAD searched for the face's reconstruction and the film's placing, and DFT relaxed the lowest that it found, with the ceramic's lower half held and the film's outer layers rigid. There is no dipole correction. Each material's crystal and surface energy, and an insulator's band edges, were calculated once beforehand, and aren't among this design's timed runs.", "check_against_measurements": {"summary": "The work of adhesion was compared with published wetting, mostly read at second hand (Harding 1970, Ogino 1973, Li 1992, Gladkikh 2015, and others). Nearly all is of liquid drops, whose works were divided by 0.78, the median ratio of the liquids' measured tensions to the calculated surface energies. On 46 pairs, changes were 0.73 J/m² off, against 0.84 for predicting none, but changes of substrate alone were no better than predicting none, and Fe, Co and Ni on silica came out about 1 J/m² too low. So the least change is supported only for a change of metal. A single contact angle, fitted to all pairs, does better, at 0.60. Pairs that reacted in the laboratory were left out, though some are allowed here, such as Ti on MgO. The angle was not scored, and the height and the barrier are unchecked. Three pairs that were found later, on Y₂O₃ and BaTiO₃, were missed by 0.4 to 0.6 J/m², and leave those figures nearly as they are. Only 16 of the listed crystals were compared, so the rest are unchecked, as are films of Sb, Bi and compounds.", "properties": {"work of adhesion": {"bar": "missed, with an error in a change of 0.73 J/m² where at most 0.45 was allowed, and 73% of signs right where 80% were needed", "least_change_taken_as_resolved": "0.8 J/m²"}}, "failed": {"a work of adhesion's change between two substrates": "an error in a change of 0.68 J/m², against a bar of 0.45 and 0.60 for predicting no change"}}, "work_of_adhesion_J_per_m2": 0.79, "work_to_part_J_per_m2": 0.79, "work_to_part_before_sides_relax_J_per_m2": 0.84, "work_to_part_by_PET_MAD_J_per_m2": 0.35, "given_back_as_sides_relax_J_per_m2": {"film": 0.02, "ceramic": 0.03}, "contact_angle_degrees": 111, "metal_surface_energy_J_per_m2": 1.22, "ceramic_surface_energy_mean_of_both_faces_J_per_m2": 1.86, "first_layer_above_highest_ceramic_atom_angstrom": 2.24, "first_layer_to_nearest_ceramic_atom": {"Au–O": {"least_angstrom": 2.33, "mean_angstrom": 2.92, "film_atoms": 11, "film_atoms_near_the_least": 4, "near_means_within_angstrom": 0.35}, "Au–La": {"least_angstrom": 3.24, "mean_angstrom": 3.69, "film_atoms": 11, "film_atoms_near_the_least": 5, "near_means_within_angstrom": 0.35}, "Au–Al": {"least_angstrom": 3.37, "mean_angstrom": 3.81, "film_atoms": 11, "film_atoms_near_the_least": 4, "near_means_within_angstrom": 0.35}}, "in_the_top_angstrom_of_a_cell_of_the_bare_face": "3 O and 2 La", "area_angstrom2": 80.8, "film_principal_strains": [0.0362, -0.0258], "angle_as_laid_between_film_shortest_in_plane_bond_and_face_shortest_repeat_degrees": 13.3, "k_mesh": [4, 3, 1], "electron_barrier_with_HSE06_edges_eV": 2.12, "ceramic_HSE06_gap_on_its_mesh_eV": 5.29, "barrier_range_over_the_middle_atoms_eV": 0.29, "barrier_definition": "The bulk's HSE06 conduction edge, lined up on the electrostatic potential at the slab's middle atoms, less the slab's r²SCAN+rVV10 Fermi level. The range is the span of those atoms' line-ups. That span is between single sites of a thin, relaxed slab, and isn't the mean's error. In 173 test designs the innermost atoms alone moved the mean by at most about 0.25 eV.", "bulk_HSE06_and_r2SCAN_edges_seconds_on_16_CPUs": 36, "crystals": ["LaAlO₃ is indexed in R-3c, with a = 5.353 Å, c = 13.077 Å, as DFT relaxed it. It started from the Crystallography Open Database's entry 1521190, which PET-MAD relaxed first."], "structure_relaxed_by_PET_MAD": {"cell_angstrom": [[-7.564, 0.0, 0.0], [0.027, -10.687, 0.0], [0.0, 0.0, 30.621]], "elements": ["O", "O", "O", "O", "O", "O", "La", "La", "La", "La", "Al", "Al", "Al", "Al", "O", "O", "O", "O", "O", "O", "O", "O", "O", "O", "O", "O", "La", "La", "La", "La", "Al", "Al", "Al", "Al", "O", "O", "O", "O", "O", "O", "O", "O", "O", "O", "O", "O", "La", "La", "La", "La", "Al", "Al", "Al", "Al", "O", "O", "O", "O", "O", "O", "O", "O", "O", "O", "O", "O", "La", "La", "La", "La", "Al", "Al", "Al", "Al", "O", "O", "O", "O", "O", "O", "Au", "Au", "Au", "Au", "Au", "Au", "Au", "Au", "Au", "Au", "Au", "Au", "Au", "Au", "Au", "Au", "Au", "Au", "Au", "Au", "Au", "Au", "Au", "Au", "Au", "Au", "Au", "Au", "Au", "Au", "Au", "Au", "Au", "Au", "Au", "Au", "Au", "Au", "Au", "Au", "Au", "Au", "Au", "Au"], "positions_angstrom": [[-3.793, -3.673, 5.5], [-3.779, -9.016, 5.5], [-7.539, -1.675, 5.5], [-7.526, -7.019, 5.5], [-1.891, -0.002, 6.412], [-1.878, -5.346, 6.412], [-1.884, -2.674, 6.418], [-1.871, -8.017, 6.418], [-5.666, -2.674, 6.457], [-5.652, -8.018, 6.457], [-0.005, -5.563, 6.594], [-0.018, -0.22, 6.594], [-3.751, -5.128, 6.594], [-3.737, -10.471, 6.594], [-5.66, -5.345, 6.539], [-5.673, -0.001, 6.539], [-3.727, -1.433, 7.615], [-3.713, -6.776, 7.615], [-0.043, -3.914, 7.616], [-0.029, -9.258, 7.616], [-0.064, -1.2, 8.091], [-0.05, -6.543, 8.091], [-3.705, -4.147, 8.091], [-3.692, -9.49, 8.091], [-5.666, -2.672, 9.063], [-5.653, -8.016, 9.063], [-5.66, -5.345, 9.209], [-5.673, -0.001, 9.209], [-1.877, -5.345, 9.22], [-1.891, -0.001, 9.22], [-3.788, -2.667, 9.187], [-3.774, -8.01, 9.187], [-7.544, -2.679, 9.187], [-7.531, -8.022, 9.187], [-1.884, -2.672, 9.292], [-1.871, -8.016, 9.292], [-7.448, -4.082, 10.464], [-7.434, -9.426, 10.464], [-3.884, -1.261, 10.464], [-3.871, -6.605, 10.464], [-7.454, -1.411, 10.614], [-7.441, -6.754, 10.614], [-3.878, -3.933, 10.614], [-3.864, -9.277, 10.614], [-1.89, 0.0, 11.778], [-1.876, -5.343, 11.783], [-1.888, -2.666, 11.854], [-1.872, -8.016, 11.851], [-5.669, -2.669, 11.862], [-5.651, -8.01, 11.861], [-7.538, -5.34, 11.895], [-7.555, 0.002, 11.898], [-3.777, -5.342, 11.893], [-3.762, -10.684, 11.899], [-5.658, -5.34, 12.02], [-5.672, 0.001, 12.022], [-3.708, -1.472, 13.004], [-3.688, -6.818, 12.999], [-0.067, -3.861, 13.003], [-0.044, -9.206, 12.998], [-3.712, -4.124, 13.467], [-3.692, -9.473, 13.482], [-0.055, -1.206, 13.481], [-0.031, -6.553, 13.465], [-5.669, -2.679, 14.488], [-5.641, -7.998, 14.484], [-5.651, -5.339, 14.632], [-5.673, 0.01, 14.624], [-1.873, -5.338, 14.669], [-1.885, 0.011, 14.721], [-3.762, -2.503, 14.472], [-3.734, -7.843, 14.479], [-0.012, -2.83, 14.481], [0.014, -8.169, 14.466], [-1.888, -2.665, 14.645], [-1.86, -8.01, 14.632], [-7.534, -4.295, 15.58], [-7.484, -9.602, 15.586], [-3.825, -1.063, 15.592], [-3.774, -6.377, 15.575], [-7.915, -4.702, 17.945], [-12.724, -3.717, 17.968], [-9.987, -2.762, 17.956], [-8.645, -7.61, 17.943], [-5.893, -6.686, 17.954], [-10.712, -5.688, 17.949], [-9.291, -10.544, 18.027], [-6.54, -9.52, 17.932], [-11.351, -8.64, 17.888], [-7.25, -12.469, 17.902], [-12.076, -11.536, 17.931], [-9.577, -4.39, 20.322], [-6.82, -3.401, 20.363], [-11.635, -2.423, 20.378], [-10.264, -7.3, 20.353], [-7.508, -6.303, 20.347], [-12.322, -5.354, 20.366], [-10.931, -10.203, 20.371], [-8.175, -9.22, 20.389], [-13.004, -8.271, 20.35], [-8.85, -12.155, 20.383], [-6.102, -11.168, 20.311], [-11.202, -4.041, 22.754], [-8.454, -3.069, 22.754], [-5.706, -2.098, 22.754], [-11.883, -6.955, 22.754], [-9.135, -5.984, 22.754], [-6.387, -5.012, 22.754], [-12.563, -9.87, 22.754], [-9.815, -8.898, 22.754], [-7.067, -7.927, 22.754], [-10.495, -11.813, 22.754], [-7.747, -10.842, 22.754], [-7.992, -4.688, 25.121], [-12.808, -3.717, 25.121], [-10.06, -2.745, 25.121], [-8.672, -7.603, 25.121], [-5.924, -6.632, 25.121], [-10.74, -5.66, 25.121], [-9.352, -10.518, 25.121], [-6.604, -9.546, 25.121], [-11.42, -8.575, 25.121], [-7.284, -12.461, 25.121], [-12.1, -11.489, 25.121]]}, "structure_relaxed_by_DFT": {"cell_angstrom": [[-7.564, 0.0, 0.0], [0.027, -10.687, 0.0], [0.0, 0.0, 30.621]], "elements": ["O", "O", "O", "O", "O", "O", "La", "La", "La", "La", "Al", "Al", "Al", "Al", "O", "O", "O", "O", "O", "O", "O", "O", "O", "O", "O", "O", "La", "La", "La", "La", "Al", "Al", "Al", "Al", "O", "O", "O", "O", "O", "O", "O", "O", "O", "O", "O", "O", "La", "La", "La", "La", "Al", "Al", "Al", "Al", "O", "O", "O", "O", "O", "O", "O", "O", "O", "O", "O", "O", "La", "La", "La", "La", "Al", "Al", "Al", "Al", "O", "O", "O", "O", "O", "O", "Au", "Au", "Au", "Au", "Au", "Au", "Au", "Au", "Au", "Au", "Au", "Au", "Au", "Au", "Au", "Au", "Au", "Au", "Au", "Au", "Au", "Au", "Au", "Au", "Au", "Au", "Au", "Au", "Au", "Au", "Au", "Au", "Au", "Au", "Au", "Au", "Au", "Au", "Au", "Au", "Au", "Au", "Au", "Au"], "positions_angstrom": [[-3.793, -3.673, 5.5], [-3.779, -9.016, 5.5], [-7.539, -1.675, 5.5], [-7.526, -7.019, 5.5], [-1.891, -0.002, 6.412], [-1.878, -5.346, 6.412], [-1.884, -2.674, 6.418], [-1.871, -8.017, 6.418], [-5.666, -2.674, 6.457], [-5.652, -8.018, 6.457], [-0.005, -5.563, 6.594], [-0.018, -0.22, 6.594], [-3.751, -5.128, 6.594], [-3.737, -10.471, 6.594], [-5.66, -5.345, 6.539], [-5.673, -0.001, 6.539], [-3.727, -1.433, 7.615], [-3.713, -6.776, 7.615], [-0.043, -3.914, 7.616], [-0.029, -9.258, 7.616], [-0.064, -1.2, 8.091], [-0.05, -6.543, 8.091], [-3.705, -4.147, 8.091], [-3.692, -9.49, 8.091], [-5.666, -2.672, 9.063], [-5.653, -8.016, 9.063], [-5.66, -5.345, 9.209], [-5.673, -0.001, 9.209], [-1.877, -5.345, 9.22], [-1.891, -0.001, 9.22], [-3.788, -2.667, 9.187], [-3.774, -8.01, 9.187], [-7.544, -2.679, 9.187], [-7.531, -8.022, 9.187], [-1.884, -2.672, 9.292], [-1.871, -8.016, 9.292], [-7.448, -4.082, 10.464], [-7.434, -9.426, 10.464], [-3.884, -1.261, 10.464], [-3.871, -6.605, 10.464], [-7.454, -1.411, 10.614], [-7.441, -6.754, 10.614], [-3.878, -3.933, 10.614], [-3.864, -9.277, 10.614], [-1.89, 0.003, 11.782], [-1.876, -5.339, 11.788], [-1.884, -2.664, 11.856], [-1.868, -8.019, 11.856], [-5.665, -2.673, 11.862], [-5.647, -8.009, 11.861], [-7.535, -5.338, 11.893], [-7.553, 0.005, 11.894], [-3.78, -5.343, 11.891], [-3.764, -10.686, 11.895], [-5.658, -5.34, 12.018], [-5.672, 0.0, 12.018], [-3.712, -1.476, 12.997], [-3.688, -6.823, 12.994], [-0.061, -3.853, 13.001], [-0.036, -9.204, 12.998], [-3.722, -4.123, 13.464], [-3.695, -9.472, 13.48], [-0.058, -1.202, 13.485], [-0.028, -6.551, 13.462], [-5.669, -2.678, 14.488], [-5.64, -7.989, 14.48], [-5.65, -5.336, 14.638], [-5.674, 0.009, 14.612], [-1.875, -5.34, 14.639], [-1.884, 0.014, 14.715], [-3.766, -2.501, 14.468], [-3.736, -7.84, 14.483], [-0.014, -2.827, 14.486], [0.018, -8.167, 14.463], [-1.894, -2.666, 14.63], [-1.857, -8.01, 14.616], [-7.543, -4.302, 15.562], [-7.476, -9.593, 15.584], [-3.823, -1.052, 15.57], [-3.766, -6.366, 15.561], [-7.861, -4.7, 17.833], [-12.686, -3.687, 17.846], [-9.933, -2.758, 17.821], [-8.631, -7.564, 17.829], [-5.86, -6.681, 17.857], [-10.687, -5.638, 17.838], [-9.276, -10.549, 17.945], [-6.537, -9.499, 17.799], [-11.328, -8.652, 17.754], [-7.221, -12.445, 17.732], [-12.043, -11.519, 17.811], [-9.557, -4.378, 20.181], [-6.79, -3.398, 20.198], [-11.613, -2.412, 20.218], [-10.281, -7.316, 20.185], [-7.507, -6.301, 20.197], [-12.306, -5.356, 20.207], [-10.923, -10.211, 20.228], [-8.166, -9.215, 20.226], [-13.005, -8.287, 20.176], [-8.833, -12.175, 20.226], [-6.099, -11.176, 20.131], [-11.217, -4.068, 22.546], [-8.469, -3.096, 22.546], [-5.721, -2.125, 22.546], [-11.897, -6.982, 22.546], [-9.149, -6.011, 22.546], [-6.401, -5.039, 22.546], [-12.578, -9.897, 22.546], [-9.83, -8.926, 22.546], [-7.082, -7.954, 22.546], [-10.51, -11.84, 22.546], [-7.762, -10.869, 22.546], [-8.007, -4.716, 24.914], [-12.822, -3.744, 24.914], [-10.074, -2.772, 24.914], [-8.687, -7.63, 24.914], [-5.939, -6.659, 24.914], [-10.755, -5.687, 24.914], [-9.367, -10.545, 24.914], [-6.619, -9.573, 24.914], [-11.435, -8.602, 24.914], [-7.299, -12.488, 24.914], [-12.115, -11.516, 24.914]]}, "run_times": ["search of a film's placings with PET-MAD (124 atoms): 57 s on 16 vCPUs (Intel Xeon).", "r²SCAN+rVV10 relaxation of a slab, 5 runs (44 to 124 atoms): 39 to 491 s each on 16 vCPUs (AMD EPYC).", "r²SCAN+rVV10 levels of a slab (124 atoms): 122 s on 16 vCPUs (AMD EPYC)."]}